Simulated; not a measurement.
{"formula": "ZrGe2O6", "space_group": "C2/c", "property": "point defect", "of": {"defect": "Nb on Zr's site"}, "method": {"name": "r²SCAN supercell at one k-point, searched from several starting structures in PBEsol, corrected for its size, and set against HSE06's band edges", "program": "VASP 6.6.1, with our DFT code for the band edges and the permittivity, and pydefect 0.10.1 for the correction"}, "notes": ["Charges from +1 to −3 were calculated, in a supercell of 72 atoms whose images lie 10.2 Å apart. There, at one mean-value k-point, away from Γ, VASP relaxed 19 defect structures with PBEsol, and then, with r²SCAN, the best at each charge that the defect held. A relaxation stops, often at its first step in the second functional, once it is predicted to gain under 4 meV more in the first or 8 meV in the second, and that gain is counted. One that runs out of steps may have up to 50 meV left. The size correction (after Kumagai and Oba) uses a static permittivity of 7.7 to 9.5 by axis.", "Each charge's spin was chosen at a k-point that splits degenerate levels, and in PBEsol unless another came close there, so a higher one may be the true one. Only the nearest neighbours are listed, so longer bonds may be left out.", "The remaining notes are on the crystal's structure and ground state.", "The gap in r²SCAN is typically 20 to 30% too narrow, by our tests."], "caution": "Some of these results are doubtful; see the notes after them.", "values": {"stable_charges": null, "transition_levels": null}, "structure": {"cell": {"a": 10.239, "b": 9.358, "c": 5.659, "beta": 109.38}, "sites": [["Zr", "4e", 0, 0.1094, 0.25], ["Ge", "8f", 0.2014, 0.4182, 0.2507], ["O", "8f", 0.1159, 0.0618, 0.6303], ["O", "8f", 0.1339, 0.492, 0.9538], ["O", "8f", 0.1455, 0.2426, 0.23]], "relaxed_in": "r²SCAN", "starting_structure": "a calculated one from the Alexandria database"}, "ground_state": {"method": "r²SCAN", "program": "our DFT code", "energy_above_hull_meV_per_atom": 69, "magnetic_order": "none"}, "notes_on_the_results": {"notes": ["The band edges are HSE06's, by our DFT code, 6.1 eV apart. Aligned by the mean electrostatic potential, HSE06's valence-band top lies 0.83 eV below r²SCAN's, and its conduction-band bottom 0.37 eV above r²SCAN's, whose gap is 4.86 eV with the supercell's settings. Unless it is said below, a deep level stays put while those edges move, so its depth changes by that edge's shift.", "The defect's levels aren't settled, since at a charge of −1 and −3 the whole cell rearranged. Started from the same rearrangement, the perfect supercell gains nothing that matters in PBEsol, so the rearrangement is the defect's own, and reaches too far for this cell.", "The study goes on without counting those runs of the defect, so none of the numbers below is settled. That leaves no calculated state at a charge of −3, though one there may be stable. It may lie far lower, so any formation energy below may be far too high, and any charge beyond those that were calculated is a guess. As the Fermi level rises through the gap, the defect's charge goes from +1 to 0, then −1. (+1/0) lies 4.26 eV above the valence-band top and 1.79 eV below the conduction-band bottom. (0/−1) lies 5.33 eV above the valence-band top and 0.72 eV below the conduction-band bottom. A missing state could only deepen the donor level.", "At a charge of +1, it has 6 O at 1.89 to 2.16 Å, where Zr had 6 O at 1.97 to 2.23 Å. At a charge of 0, with one unpaired electron and 89% of the atoms' spin on one Nb, it has 6 O at 1.97 to 2.16 Å, where Zr had 6 O at 1.97 to 2.23 Å. At a charge of −1, with two unpaired electrons and 87% of the atoms' spin on one Nb, it has 6 O at 2.05 to 2.25 Å, where Zr had 6 O at 1.97 to 2.23 Å.", "Formation energy, not settled: 0.06 eV with the Fermi level in mid-gap (−2.97 eV at the valence-band top and 0.57 eV at the conduction-band bottom), under the conditions of growth that favour the defect most, with chemical potentials, counted from the elements at 0 K, of −3.29 eV for Nb and −5.90 eV for Zr, in equilibrium with elemental Ge, solid GeO₂ from the Materials Project, solid ZrGeO₄ from the Materials Project and solid Nb₂O₅ from the Materials Project. Where the energy is below zero, the defect would form until it had moved the Fermi level. These energies put the crystal 69 meV per atom above its competing phases of other formulas, so it is taken as level with them, which narrows the chemical potentials' range or fixes them.", "At a charge of 0 the defect can capture a hole from the valence-band top, which frees 4.26 eV. Its luminescence isn't settled, since its levels aren't, so these numbers are only for information. The atoms then move, by 1.6 amu^½ Å in mass-weighted distance, and give 0.92 eV to phonons, so the emission peaks at 3.34 eV. Of that relaxation, 0.37 eV is the correction for the cell's size, mostly for the ions' polarisation beyond it. The motion and its forces are only those within the cell. By the forces that set off that motion, the phonons' mean energy is 93 meV, and so the Huang–Rhys factor is 9.9. That makes the band 0.69 eV wide at half its height in the cold, and 0.71 eV at 300 K. The two states' parabolas cross 3.0 eV up, which is the classical barrier to capture without light. Any error in HSE06's gap passes into these energies.", "At a charge of −1 and −3 at least one starting structure didn't settle, or rearranged the whole cell, and is left out. Where Nb has a partly filled d or f shell, its levels are less sure, since r²SCAN misplaces such a shell.", "These further numbers aren't settled. States at a charge of −1 and −3 aren't counted, since the whole cell rearranged. If they are counted, then by r²SCAN's own states, at +1, 0, −1 and −3, (0/−1) lies 1.45 eV below the conduction-band bottom, and (−1/−3) lies 0.34 eV below the conduction-band bottom."], "on_the_method": {"known_error": "Twenty donors' levels were 0.15 eV from measured ones on average, but the seven deeper than 0.1 eV were 0.4 off and the worst 1.4; formation energies were 0.5 eV off for Schottky and Frenkel pairs, nearly all in halides, and a like calculation of neutral oxygen vacancies was 0.8 eV off."}}, "run_times": {"this_property": ["Our DFT code, r²SCAN single point (18 atoms, 36 k-points): 9 s on 4 vCPUs (AMD EPYC).", "Our DFT code, HSE06 single point with band energies (18 atoms, 24 k-points, bands at 1 k-point): 59 s on 16 vCPUs (AMD EPYC).", "Our DFT code, r²SCAN single point with band energies (18 atoms, 75 k-points, bands at 4 k-points): 16 s on 4 vCPUs (AMD EPYC).", "Our DFT code, r²SCAN DFPT Γ-point phonons, permittivity and Born charges with their ground state (18 atoms, 36 k-points, further k-points of its own for the field's response): 51 s on 16 vCPUs (AMD EPYC).", "pydefect, finite-size charge corrections, 22 runs: 2 to 4 s each on 4 vCPUs (AMD EPYC), summing to 60 s.", "Its runs, timed or not, include those on the perfect crystal, and any on an element, but not those behind its hull of competing phases."]}}